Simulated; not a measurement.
{"formula": "Al8SiO14", "space_group": "Pmc2_1", "property": "elastic stiffness", "method": {"name": "r²SCAN, from the stresses under strains of about 1% with the atoms relaxed, at 0 K", "program": "dft", "known_error": "In our tests of r²SCAN on semiconductors and insulators without moments, the bulk modulus was typically 6% from the measured one (167 crystals), and the shear modulus 4%, mostly too high (57)."}, "notes": ["The constants are the independent ones, in Voigt's notation, with x along a and y in the plane of a and b.", "The first three moduli are a polycrystal's, as Hill's means of Reuss's and Voigt's bounds, and they give the sound speeds and the Debye temperature. The hydrostatic bulk modulus is a single crystal's, in the limit of zero pressure. The minimum conductivity is Cahill's estimate of what vibrations alone would carry in the same solid fully disordered, at high temperature, and isn't the crystal's.", "An elastically stable crystal can still have unstable vibrations.", "The remaining notes are on the crystal's structure and ground state.", "The gap in r²SCAN is typically 20 to 30% too narrow, by our tests."], "values": {"bulk_modulus_GPa": 124, "shear_modulus_GPa": 73.6, "young_modulus_GPa": 184, "poisson_ratio": 0.25, "elastically_stable": true, "elastic_constants_GPa": {"C11": 366, "C12": 98.8, "C13": 73.4, "C22": 151, "C23": 67.8, "C33": 198, "C44": 65.6, "C55": 70.1, "C66": 91.6}, "density_g_per_cm3": 2.99, "hydrostatic_bulk_modulus_GPa": 116, "bulk_modulus_bounds_GPa": [116, 133], "shear_modulus_bounds_GPa": [70.0, 77.1], "universal_anisotropy_index": 0.66, "bulk_over_shear_modulus": 1.69, "young_moduli_along_x_y_z_GPa": [296, 112, 165], "linear_compressibilities_along_x_y_z_per_TPa": [0.85, 4.66, 3.14], "longitudinal_sound_speed_km_per_s": 8.62, "transverse_sound_speed_km_per_s": 4.96, "mean_sound_speed_km_per_s": 5.51, "debye_temperature_K": 731, "minimum_lattice_thermal_conductivity_W_per_m_K": 2.0}, "structure": {"cell": {"a": 2.938, "b": 7.688, "c": 22.99}, "sites": [["Al", "2a", 0, -0.003, 0], ["Al", "2a", 0, 0.0632, 0.1306], ["Al", "2a", 0, 0.1047, 0.7964], ["Al", "2a", 0, 0.4414, 0.6987], ["Al", "2a", 0, 0.4845, 0.825], ["Al", "2b", 0.5, 0.2684, 0.5858], ["Al", "2b", 0.5, 0.2302, 0.2442], ["Al", "2b", 0.5, 0.2459, 0.9108], ["Si", "2a", 0, 0.3737, 0.0292], ["O", "2a", 0, 0.1611, 0.8708], ["O", "2a", 0, 0.1587, 0.1964], ["O", "2a", 0, 0.2028, 0.5352], ["O", "2a", 0, 0.1802, 0.0597], ["O", "2a", 0, 0.3202, 0.7657], ["O", "2a", 0, 0.3447, 0.6295], ["O", "2a", 0, 0.3165, 0.2896], ["O", "2a", 0, 0.3426, 0.9605], ["O", "2b", 0.5, 0.0059, 0.2797], ["O", "2b", 0.5, 0.0523, 0.6199], ["O", "2b", 0.5, 0.0488, 0.964], ["O", "2b", 0.5, 0.4492, 0.8653], ["O", "2b", 0.5, 0.4409, 0.2008], ["O", "2b", 0.5, 0.4699, 0.0471]], "relaxed_in": "r²SCAN", "starting_structure": "a calculated one from the Materials Project"}, "ground_state": {"method": "r²SCAN", "program": "dft", "energy_above_hull_meV_per_atom": 104, "magnetic_order": "none"}, "run_times": {"this_property": ["r²SCAN relaxation in a fixed cell for the elastic constants, 6 runs (46 atoms, 36 k-points): from 32 s (6 steps) to 74 s (5 steps) on 16 vCPUs, summing to 4.6 min.", "r²SCAN relaxation in a fixed cell for the elastic constants (46 atoms, 36 k-points, 3 steps): 2.0 min on 4 vCPUs (Intel Xeon Platinum 8488C).", "Together these used 81 vCPU-minutes."]}}